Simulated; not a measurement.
{"formula": "C8H8N4O2S", "space_group": "Cc", "property": "spin–orbit splittings at the band edges", "method": {"name": "r²SCAN with spin–orbit coupling", "program": "dft", "known_error": "In our tests on 11 semiconductors with no atom heavier than tellurium, r²SCAN's split-off energies were typically 5% under the measured ones (in Carrier and Wei, arXiv:cond-mat/0403409), while its gaps are usually too narrow, and its spin splittings have had only one test against measurement (Sakano et al., arXiv:1205.3005)."}, "notes": ["The bands, and so the gap, were made self-consistent with spin–orbit coupling, with no atom moved.", "Coordinates of k are in the reciprocal axes of the conventional cell.", "The remaining notes are on the crystal's structure and ground state.", "In a crystal of molecules, the gap in r²SCAN+rVV10 was typically 35 to 45% narrower than by G₀W₀ in our tests."], "values": {"r²SCAN_gap_without_the_coupling_eV": 4.02, "r²SCAN_gap_with_the_coupling_eV": 4.02, "valence_top_at": "zone-boundary point k = (0.5, 0.5, −0.5)", "conduction_bottom_at": "near k = (0.96, 0.37, 0)", "valence_spin_splitting_meV": 0, "valence_spin_splitting_coefficient_α_eV_Å": "under 0.05", "conduction_spin_splitting_meV": 0}, "structure": {"cell": {"a": 22.81, "b": 4.97, "c": 8.725, "beta": 111.26}, "sites": [["C", "4a", 0, 0.0343, 0], ["C", "4a", 0.0067, 0.4228, 0.176], ["C", "4a", 0.061, 0.0835, 1.0081], ["C", "4a", 0.0679, 0.4667, 0.1843], ["C", "4a", 0.0948, 0.299, 0.0999], ["C", "4a", 0.2819, 0.2059, 0.4208], ["C", "4a", 0.3424, 0.2138, 0.3954], ["C", "4a", 0.4735, 0.294, 0.5833], ["H", "4a", 0.0826, 0.0491, 0.4451], ["H", "4a", 0.0948, 0.3685, 0.7576], ["H", "4a", 0.1422, 0.3368, 0.105], ["H", "4a", 0.2613, 0.2199, 0.942], ["H", "4a", 0.3414, 0.3409, 0.2926], ["H", "4a", 0.3595, 0.0136, 0.3833], ["H", "4a", 0.4735, 0.3636, 0.9333], ["H", "4a", 0.485, 0.0517, 0.2403], ["O", "4a", 0.3889, 0.2279, 0.7171], ["O", "4a", 0.3875, 0.3469, 0.0672], ["N", "4a", 0.2034, 0.0632, 0.4844], ["N", "4a", 0.2024, 0.3229, 0.481], ["N", "4a", 0.2504, 0.4186, 0.4412], ["N", "4a", 0.2531, 0.0137, 0.9477], ["S", "4a", 0.3977, 0.3653, 0.5807]], "relaxed_in": "r²SCAN+rVV10", "starting_structure": "a measured one from the Crystallography Open Database"}, "ground_state": {"method": "r²SCAN+rVV10", "program": "dft", "energy_above_hull_meV_per_atom": 304, "magnetic_order": "none"}, "notes_on_the_results": {"notes": ["Without the coupling, neither edge is a threefold level that lies clear of the other bands, so no split-off energy is given.", "Spins at the valence edge: the band's two branches lie within 1 meV of each other. Near the zone-boundary point k = (0.5, 0.5, −0.5) they have no splitting that is linear in k, or one with a coefficient under 0.05 eV Å.", "Spins at the conduction edge: the band's two branches lie within 1 meV of each other. The edge is a valley away from the k-points at which time reversal makes them meet, so it has no linear coefficient.", "The remaining notes are on the crystal's structure and ground state.", "Its volume ends 9% smaller than in the measured structure from which it began. The calculation leaves out thermal and zero-point expansion."]}, "run_times": {"this_property": ["r²SCAN single point, 2 runs (46 atoms): 9 s (24 k-points) and 17 s (96 k-points) on 16 vCPUs (AMD EPYC).", "r²SCAN single point with band energies, 3 runs (46 atoms, 24 k-points): from 12 s (bands at 15 k-points) to 29 s (bands at 75 k-points) on 16 vCPUs (AMD EPYC), summing to 62 s.", "r²SCAN+SOC single point with band energies (46 atoms, 24 k-points, with a search for the band edges over many further k-points): 76 s on 16 vCPUs (AMD EPYC).", "Together these used 44 vCPU-minutes."]}}